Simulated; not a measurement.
{"series": "On fluorinated rutile SnO₂(110), with 9.3 F per nm², one Sn atom takes one OCH₃ after another", "what_changes": "their number", "about": "These values are gathered from the members' own records, and the series may have further members that aren't given here. A pair of members is compared in the methods that have both. The methods disagree on it if two put it in opposite orders, each by more than any stated margin, and it's otherwise too close to tell if one is within that margin. Signs are counted likewise. A percentage is null where the mean size is within the margin. Agreement between methods doesn't show that they're right.", "quantities": [{"quantity": "the energy to take up the last ligand from its acid, in eV", "methods_and_checks": ["A model of a step in thermal atomic layer etching. Materials and reagents are varied systematically, so this pair needn't be a known or workable etch. Each value is the energy of its equation's right side less the left, so a large positive one is a very unfavourable step. What isn't in square brackets is a gas. Each gas is the one written molecule, though some would condense or form dimers, as those of Al and Ga do strongly. Plane-wave PAW DFT, with no zero-point terms. Learned potentials proposed the structures, r²SCAN+rVV10 converged them, and any other method is a single point on those. RPBE has no dispersion term, so can put a state that dispersion binds, as it does a large adsorbed molecule, far too high. This sort missed our check against the temperatures at which chlorosilanes and TiCl₄ begin to etch fluoride powders, which tests only an order. Over 17 cases, the energy of an atom's whole removal from one flat face in r²SCAN+rVV10 put 28 of 38 like pairs (74%) in the measured order, where the mark was 75% and chance gives 50%. Those cases rest on seven slabs, and no other ligand or sort of surface was tested. With two or more ligands on the atom, one search alone can miss a far lower form. "], "members": [{"member": "1", "note": "[surface] + CH₃OH → [Sn with 1 OCH₃] + HF. By a learned potential, the surface with 1 OCH₃ on its Sn atom and 1 F fewer is metastable by about 0.7 eV. RPBE and rev-vdW-DF2 are less sure here. Its own record lists a doubt.", "r²SCAN+rVV10": 0.22, "HSE06-D3(BJ)": 0.17, "rev-vdW-DF2": 0.15, "RPBE": 0.46}, {"member": "2", "note": "[Sn with 1 OCH₃] + CH₃OH → [Sn with 2 OCH₃] + HF. With 2 OCH₃, 1 of the surface's own O has changed site. That state's energy includes this, on which the methods can differ much. By a learned potential, the surface with 2 OCH₃ on its Sn atom and 2 F fewer is metastable by about 2.0 eV. RPBE and rev-vdW-DF2 are less sure here. Its own record lists a doubt.", "r²SCAN+rVV10": 1.57, "HSE06-D3(BJ)": 1.59, "rev-vdW-DF2": 1.49, "RPBE": 2.13}, {"member": "3", "note": "[Sn with 2 OCH₃] + CH₃OH → [Sn with 3 OCH₃] + HF. With 2 OCH₃, 1 of the surface's own O has changed site. That state's energy includes this, on which the methods can differ much. With 3 OCH₃, 2 of the surface's own O have changed site. That state's energy includes this, on which the methods can differ much. With 3 OCH₃, the Sn atom has moved 2.5 Å from its site, and is already partly removed. By a learned potential, the surface with 3 OCH₃ on its Sn atom and 3 F fewer is metastable by about 2.8 eV. Its own record lists a doubt.", "r²SCAN+rVV10": 1.13, "HSE06-D3(BJ)": 0.91, "rev-vdW-DF2": 0.66, "RPBE": -0.16}, {"member": "4", "note": "[Sn with 3 OCH₃] + CH₃OH → [Sn with 4 OCH₃] + HF. With 3 OCH₃, 2 of the surface's own O have changed site. That state's energy includes this, on which the methods can differ much. With 3 OCH₃, the Sn atom has moved 2.5 Å from its site, and is already partly removed. With 4 OCH₃, 1 of the surface's own O has changed site. That state's energy includes this, on which the methods can differ much. By a learned potential, the surface with 4 OCH₃ on its Sn atom and 4 F fewer is metastable by about 3.1 eV. Its own record lists a doubt.", "r²SCAN+rVV10": 0.51, "HSE06-D3(BJ)": 0.62, "rev-vdW-DF2": 0.38, "RPBE": 1.14, "ωB97M-V": 0.48}], "agreement": {"margin": 0.03, "all methods but RPBE": {"on_each_member's_sign": {"agree": 4, "disagree": 0}, "on_each_pair's_order": {"agree": 6, "disagree": 0}}, "all methods": {"on_each_member's_sign": {"agree": 3, "disagree": 1}, "on_each_pair's_order": {"agree": 4, "disagree": 2}}, "HSE06-D3(BJ) against r²SCAN+rVV10": {"on_each_member's_sign": {"agree": 4, "disagree": 0}, "on_each_pair's_order": {"agree": 6, "disagree": 0}, "mean_difference": -0.035, "mean_absolute_difference_as_percent_of_the_mean_size": 11.7, "mean_absolute_difference_in_changes_between_members_as_percent_of_their_mean_size": 22.7}, "rev-vdW-DF2 against r²SCAN+rVV10": {"on_each_member's_sign": {"agree": 4, "disagree": 0}, "on_each_pair's_order": {"agree": 6, "disagree": 0}, "mean_difference": -0.188, "mean_absolute_difference_as_percent_of_the_mean_size": 21.9, "mean_absolute_difference_in_changes_between_members_as_percent_of_their_mean_size": 26.8}, "RPBE against r²SCAN+rVV10": {"on_each_member's_sign": {"agree": 3, "disagree": 1}, "on_each_pair's_order": {"agree": 4, "disagree": 2}, "mean_difference": 0.035, "mean_absolute_difference_as_percent_of_the_mean_size": 79.3, "mean_absolute_difference_in_changes_between_members_as_percent_of_their_mean_size": 130.2}}}, {"quantity": "the energy for the atom to leave with its ligands, in eV", "methods_and_checks": ["A model of a step in thermal atomic layer etching. Materials and reagents are varied systematically, so this pair needn't be a known or workable etch. Each value is the energy of its equation's right side less the left, so a large positive one is a very unfavourable step. What isn't in square brackets is a gas. Each gas is the one written molecule, though some would condense or form dimers, as those of Al and Ga do strongly. Plane-wave PAW DFT, with no zero-point terms. Learned potentials proposed the structures, r²SCAN+rVV10 converged them, and any other method is a single point on those. RPBE has no dispersion term, so can put a state that dispersion binds, as it does a large adsorbed molecule, far too high. This sort missed our check against the temperatures at which chlorosilanes and TiCl₄ begin to etch fluoride powders, which tests only an order. Over 17 cases, the energy of an atom's whole removal from one flat face in r²SCAN+rVV10 put 28 of 38 like pairs (74%) in the measured order, where the mark was 75% and chance gives 50%. Those cases rest on seven slabs, and no other ligand or sort of surface was tested. With two or more ligands on the atom, one search alone can miss a far lower form. "], "members": [{"member": "1", "note": "[Sn with 1 OCH₃] → [vacancy] + SnF₃(OCH₃). By a learned potential, the surface with 1 OCH₃ on its Sn atom and 1 F fewer is metastable by about 0.7 eV. RPBE and rev-vdW-DF2 are less sure here. Its own record lists a doubt.", "r²SCAN+rVV10": 5.96, "HSE06-D3(BJ)": 5.76, "rev-vdW-DF2": 4.71, "RPBE": 2.47}, {"member": "2", "note": "[Sn with 2 OCH₃] → [vacancy] + SnF₂(OCH₃)₂. With 2 OCH₃, 1 of the surface's own O has changed site. That state's energy includes this, on which the methods can differ much. By a learned potential, the surface with 2 OCH₃ on its Sn atom and 2 F fewer is metastable by about 2.0 eV. RPBE and rev-vdW-DF2 are less sure here. Its own record lists a doubt.", "r²SCAN+rVV10": 4.66, "HSE06-D3(BJ)": 4.41, "rev-vdW-DF2": 3.46, "RPBE": 0.65}, {"member": "3", "note": "[Sn with 3 OCH₃] → [vacancy] + SnF(OCH₃)₃. With 3 OCH₃, 2 of the surface's own O have changed site. That state's energy includes this, on which the methods can differ much. With 3 OCH₃, the Sn atom has moved 2.5 Å from its site, and is already partly removed. By a learned potential, the surface with 3 OCH₃ on its Sn atom and 3 F fewer is metastable by about 2.8 eV. Its own record lists a doubt.", "r²SCAN+rVV10": 3.88, "HSE06-D3(BJ)": 3.82, "rev-vdW-DF2": 3.12, "RPBE": 1.22, "ωB97M-V": 3.91}, {"member": "4", "note": "[Sn with 4 OCH₃] → [vacancy] + Sn(OCH₃)₄. With 4 OCH₃, 1 of the surface's own O has changed site. That state's energy includes this, on which the methods can differ much. By a learned potential, the surface with 4 OCH₃ on its Sn atom and 4 F fewer is metastable by about 3.1 eV. Its own record lists a doubt.", "r²SCAN+rVV10": 3.78, "HSE06-D3(BJ)": 3.57, "rev-vdW-DF2": 3.11, "RPBE": 0.56, "ωB97M-V": 3.82}], "agreement": {"margin": 0.03, "all methods but RPBE": {"on_each_member's_sign": {"agree": 4, "disagree": 0}, "on_each_pair's_order": {"agree": 5, "disagree": 0, "too_close_to_tell": 1}}, "all methods": {"on_each_member's_sign": {"agree": 4, "disagree": 0}, "on_each_pair's_order": {"agree": 4, "disagree": 1, "too_close_to_tell": 1}}, "HSE06-D3(BJ) against r²SCAN+rVV10": {"on_each_member's_sign": {"agree": 4, "disagree": 0}, "on_each_pair's_order": {"agree": 6, "disagree": 0}, "mean_difference": -0.18, "mean_absolute_difference_as_percent_of_the_mean_size": 3.9, "mean_absolute_difference_in_changes_between_members_as_percent_of_their_mean_size": 7.9}, "rev-vdW-DF2 against r²SCAN+rVV10": {"on_each_member's_sign": {"agree": 4, "disagree": 0}, "on_each_pair's_order": {"agree": 5, "disagree": 0, "too_close_to_tell": 1}, "mean_difference": -0.97, "mean_absolute_difference_as_percent_of_the_mean_size": 21.2, "mean_absolute_difference_in_changes_between_members_as_percent_of_their_mean_size": 29.8}, "ωB97M-V against r²SCAN+rVV10": {"on_each_member's_sign": {"agree": 2, "disagree": 0}, "on_each_pair's_order": {"agree": 1, "disagree": 0}, "mean_difference": 0.035, "mean_absolute_difference_as_percent_of_the_mean_size": 0.9, "mean_absolute_difference_in_changes_between_members_as_percent_of_their_mean_size": 10.0}, "RPBE against r²SCAN+rVV10": {"on_each_member's_sign": {"agree": 4, "disagree": 0}, "on_each_pair's_order": {"agree": 5, "disagree": 1}, "mean_difference": -3.34, "mean_absolute_difference_as_percent_of_the_mean_size": 73.2, "mean_absolute_difference_in_changes_between_members_as_percent_of_their_mean_size": 59.0}}}, {"quantity": "the energy of the whole removal from this site, in eV", "methods_and_checks": ["A model of a step in thermal atomic layer etching. Materials and reagents are varied systematically, so this pair needn't be a known or workable etch. Each value is the energy of its equation's right side less the left, so a large positive one is a very unfavourable step. What isn't in square brackets is a gas. Each gas is the one written molecule, though some would condense or form dimers, as those of Al and Ga do strongly. Plane-wave PAW DFT, with no zero-point terms. Learned potentials proposed the structures, r²SCAN+rVV10 converged them, and any other method is a single point on those. RPBE has no dispersion term, so can put a state that dispersion binds, as it does a large adsorbed molecule, far too high. This sort missed our check against the temperatures at which chlorosilanes and TiCl₄ begin to etch fluoride powders, which tests only an order. Over 17 cases, the energy of an atom's whole removal from one flat face in r²SCAN+rVV10 put 28 of 38 like pairs (74%) in the measured order, where the mark was 75% and chance gives 50%. Those cases rest on seven slabs, and no other ligand or sort of surface was tested. With two or more ligands on the atom, one search alone can miss a far lower form. "], "members": [{"member": "1", "note": "[surface] + CH₃OH → [vacancy] + SnF₃(OCH₃) + HF. RPBE and rev-vdW-DF2 are less sure here. Its own record lists a doubt.", "r²SCAN+rVV10": 6.18, "HSE06-D3(BJ)": 5.93, "rev-vdW-DF2": 4.87, "RPBE": 2.93, "ωB97M-V": 6.19}, {"member": "2", "note": "[surface] + 2 CH₃OH → [vacancy] + SnF₂(OCH₃)₂ + 2 HF. RPBE and rev-vdW-DF2 are less sure here. Its own record lists a doubt.", "r²SCAN+rVV10": 6.45, "HSE06-D3(BJ)": 6.17, "rev-vdW-DF2": 5.1, "RPBE": 3.25, "ωB97M-V": 6.45}, {"member": "3", "note": "[surface] + 3 CH₃OH → [vacancy] + SnF(OCH₃)₃ + 3 HF. Its own record lists a doubt.", "r²SCAN+rVV10": 6.8, "HSE06-D3(BJ)": 6.49, "rev-vdW-DF2": 5.42, "RPBE": 3.65, "ωB97M-V": 6.78}, {"member": "4", "note": "[surface] + 4 CH₃OH → [vacancy] + Sn(OCH₃)₄ + 4 HF. Its own record lists a doubt.", "r²SCAN+rVV10": 7.21, "HSE06-D3(BJ)": 6.87, "rev-vdW-DF2": 5.8, "RPBE": 4.14, "ωB97M-V": 7.17}], "agreement": {"margin": 0.03, "all methods but RPBE": {"on_each_member's_sign": {"agree": 4, "disagree": 0}, "on_each_pair's_order": {"agree": 6, "disagree": 0}}, "all methods": {"on_each_member's_sign": {"agree": 4, "disagree": 0}, "on_each_pair's_order": {"agree": 6, "disagree": 0}}, "HSE06-D3(BJ) against r²SCAN+rVV10": {"on_each_member's_sign": {"agree": 4, "disagree": 0}, "on_each_pair's_order": {"agree": 6, "disagree": 0}, "mean_difference": -0.295, "mean_absolute_difference_as_percent_of_the_mean_size": 4.4, "mean_absolute_difference_in_changes_between_members_as_percent_of_their_mean_size": 8.7}, "rev-vdW-DF2 against r²SCAN+rVV10": {"on_each_member's_sign": {"agree": 4, "disagree": 0}, "on_each_pair's_order": {"agree": 6, "disagree": 0}, "mean_difference": -1.36, "mean_absolute_difference_as_percent_of_the_mean_size": 20.5, "mean_absolute_difference_in_changes_between_members_as_percent_of_their_mean_size": 9.6}, "ωB97M-V against r²SCAN+rVV10": {"on_each_member's_sign": {"agree": 4, "disagree": 0}, "on_each_pair's_order": {"agree": 6, "disagree": 0}, "mean_difference": -0.0125, "mean_absolute_difference_as_percent_of_the_mean_size": 0.3, "mean_absolute_difference_in_changes_between_members_as_percent_of_their_mean_size": 4.9}, "RPBE against r²SCAN+rVV10": {"on_each_member's_sign": {"agree": 4, "disagree": 0}, "on_each_pair's_order": {"agree": 6, "disagree": 0}, "mean_difference": -3.17, "mean_absolute_difference_as_percent_of_the_mean_size": 47.6, "mean_absolute_difference_in_changes_between_members_as_percent_of_their_mean_size": 17.2}}}, {"quantity": "the energy to take up the last ligand from another reagent, in eV", "methods_and_checks": ["A model of a step in thermal atomic layer etching. Materials and reagents are varied systematically, so this pair needn't be a known or workable etch. Each value is the energy of its equation's right side less the left, so a large positive one is a very unfavourable step. What isn't in square brackets is a gas. Each gas is the one written molecule, though some would condense or form dimers, as those of Al and Ga do strongly. Plane-wave PAW DFT, with no zero-point terms. Learned potentials proposed the structures, r²SCAN+rVV10 converged them, and any other method is a single point on those. RPBE has no dispersion term, so can put a state that dispersion binds, as it does a large adsorbed molecule, far too high. This sort missed our check against the temperatures at which chlorosilanes and TiCl₄ begin to etch fluoride powders, which tests only an order. Over 17 cases, the energy of an atom's whole removal from one flat face in r²SCAN+rVV10 put 28 of 38 like pairs (74%) in the measured order, where the mark was 75% and chance gives 50%. Those cases rest on seven slabs, and no other ligand or sort of surface was tested. With two or more ligands on the atom, one search alone can miss a far lower form. "], "members": [{"member": "1", "note": "[surface] + Si(CH₃)₃(OCH₃) → [Sn with 1 OCH₃] + SiF(CH₃)₃. By a learned potential, the surface with 1 OCH₃ on its Sn atom and 1 F fewer is metastable by about 0.7 eV. RPBE and rev-vdW-DF2 are less sure here. Its own record lists a doubt.", "r²SCAN+rVV10": -0.33, "HSE06-D3(BJ)": -0.34, "rev-vdW-DF2": -0.35, "RPBE": -0.16}, {"member": "2", "note": "[Sn with 1 OCH₃] + Si(CH₃)₃(OCH₃) → [Sn with 2 OCH₃] + SiF(CH₃)₃. With 2 OCH₃, 1 of the surface's own O has changed site. That state's energy includes this, on which the methods can differ much. By a learned potential, the surface with 2 OCH₃ on its Sn atom and 2 F fewer is metastable by about 2.0 eV. RPBE and rev-vdW-DF2 are less sure here. Its own record lists a doubt.", "r²SCAN+rVV10": 1.03, "HSE06-D3(BJ)": 1.08, "rev-vdW-DF2": 0.98, "RPBE": 1.52}, {"member": "3", "note": "[Sn with 2 OCH₃] + Si(CH₃)₃(OCH₃) → [Sn with 3 OCH₃] + SiF(CH₃)₃. With 2 OCH₃, 1 of the surface's own O has changed site. That state's energy includes this, on which the methods can differ much. With 3 OCH₃, 2 of the surface's own O have changed site. That state's energy includes this, on which the methods can differ much. With 3 OCH₃, the Sn atom has moved 2.5 Å from its site, and is already partly removed. By a learned potential, the surface with 3 OCH₃ on its Sn atom and 3 F fewer is metastable by about 2.8 eV. Its own record lists a doubt.", "r²SCAN+rVV10": 0.59, "HSE06-D3(BJ)": 0.4, "rev-vdW-DF2": 0.16, "RPBE": -0.77}, {"member": "4", "note": "[Sn with 3 OCH₃] + Si(CH₃)₃(OCH₃) → [Sn with 4 OCH₃] + SiF(CH₃)₃. With 3 OCH₃, 2 of the surface's own O have changed site. That state's energy includes this, on which the methods can differ much. With 3 OCH₃, the Sn atom has moved 2.5 Å from its site, and is already partly removed. With 4 OCH₃, 1 of the surface's own O has changed site. That state's energy includes this, on which the methods can differ much. By a learned potential, the surface with 4 OCH₃ on its Sn atom and 4 F fewer is metastable by about 3.1 eV. Its own record lists a doubt.", "r²SCAN+rVV10": -0.04, "HSE06-D3(BJ)": 0.11, "rev-vdW-DF2": -0.12, "RPBE": 0.53, "ωB97M-V": -0.04}], "agreement": {"margin": 0.03, "all methods but RPBE": {"on_each_member's_sign": {"agree": 3, "disagree": 1}, "on_each_pair's_order": {"agree": 6, "disagree": 0}}, "all methods": {"on_each_member's_sign": {"agree": 2, "disagree": 2}, "on_each_pair's_order": {"agree": 4, "disagree": 2}}, "HSE06-D3(BJ) against r²SCAN+rVV10": {"on_each_member's_sign": {"agree": 3, "disagree": 1}, "on_each_pair's_order": {"agree": 6, "disagree": 0}, "mean_difference": 0.0, "mean_absolute_difference_as_percent_of_the_mean_size": 20.1, "mean_absolute_difference_in_changes_between_members_as_percent_of_their_mean_size": 22.9}, "rev-vdW-DF2 against r²SCAN+rVV10": {"on_each_member's_sign": {"agree": 4, "disagree": 0}, "on_each_pair's_order": {"agree": 6, "disagree": 0}, "mean_difference": -0.145, "mean_absolute_difference_as_percent_of_the_mean_size": 29.1, "mean_absolute_difference_in_changes_between_members_as_percent_of_their_mean_size": 26.8}, "RPBE against r²SCAN+rVV10": {"on_each_member's_sign": {"agree": 2, "disagree": 2}, "on_each_pair's_order": {"agree": 4, "disagree": 2}, "mean_difference": -0.0325, "mean_absolute_difference_as_percent_of_the_mean_size": 130.2, "mean_absolute_difference_in_changes_between_members_as_percent_of_their_mean_size": 129.7}}}, {"quantity": "the energy of the whole removal from this site by that reagent, in eV", "methods_and_checks": ["A model of a step in thermal atomic layer etching. Materials and reagents are varied systematically, so this pair needn't be a known or workable etch. Each value is the energy of its equation's right side less the left, so a large positive one is a very unfavourable step. What isn't in square brackets is a gas. Each gas is the one written molecule, though some would condense or form dimers, as those of Al and Ga do strongly. Plane-wave PAW DFT, with no zero-point terms. Learned potentials proposed the structures, r²SCAN+rVV10 converged them, and any other method is a single point on those. RPBE has no dispersion term, so can put a state that dispersion binds, as it does a large adsorbed molecule, far too high. This sort missed our check against the temperatures at which chlorosilanes and TiCl₄ begin to etch fluoride powders, which tests only an order. Over 17 cases, the energy of an atom's whole removal from one flat face in r²SCAN+rVV10 put 28 of 38 like pairs (74%) in the measured order, where the mark was 75% and chance gives 50%. Those cases rest on seven slabs, and no other ligand or sort of surface was tested. With two or more ligands on the atom, one search alone can miss a far lower form. "], "members": [{"member": "1", "note": "[surface] + Si(CH₃)₃(OCH₃) → [vacancy] + SnF₃(OCH₃) + SiF(CH₃)₃. RPBE and rev-vdW-DF2 are less sure here. Its own record lists a doubt.", "r²SCAN+rVV10": 5.63, "HSE06-D3(BJ)": 5.42, "rev-vdW-DF2": 4.37, "RPBE": 2.31, "ωB97M-V": 5.68}, {"member": "2", "note": "[surface] + 2 Si(CH₃)₃(OCH₃) → [vacancy] + SnF₂(OCH₃)₂ + 2 SiF(CH₃)₃. RPBE and rev-vdW-DF2 are less sure here. Its own record lists a doubt.", "r²SCAN+rVV10": 5.36, "HSE06-D3(BJ)": 5.16, "rev-vdW-DF2": 4.1, "RPBE": 2.02, "ωB97M-V": 5.42}, {"member": "3", "note": "[surface] + 3 Si(CH₃)₃(OCH₃) → [vacancy] + SnF(OCH₃)₃ + 3 SiF(CH₃)₃. Its own record lists a doubt.", "r²SCAN+rVV10": 5.16, "HSE06-D3(BJ)": 4.97, "rev-vdW-DF2": 3.91, "RPBE": 1.81, "ωB97M-V": 5.23}, {"member": "4", "note": "[surface] + 4 Si(CH₃)₃(OCH₃) → [vacancy] + Sn(OCH₃)₄ + 4 SiF(CH₃)₃. Its own record lists a doubt.", "r²SCAN+rVV10": 5.03, "HSE06-D3(BJ)": 4.83, "rev-vdW-DF2": 3.79, "RPBE": 1.67, "ωB97M-V": 5.1}], "agreement": {"margin": 0.03, "all methods but RPBE": {"on_each_member's_sign": {"agree": 4, "disagree": 0}, "on_each_pair's_order": {"agree": 6, "disagree": 0}}, "all methods": {"on_each_member's_sign": {"agree": 4, "disagree": 0}, "on_each_pair's_order": {"agree": 6, "disagree": 0}}, "HSE06-D3(BJ) against r²SCAN+rVV10": {"on_each_member's_sign": {"agree": 4, "disagree": 0}, "on_each_pair's_order": {"agree": 6, "disagree": 0}, "mean_difference": -0.2, "mean_absolute_difference_as_percent_of_the_mean_size": 3.8, "mean_absolute_difference_in_changes_between_members_as_percent_of_their_mean_size": 3.0}, "rev-vdW-DF2 against r²SCAN+rVV10": {"on_each_member's_sign": {"agree": 4, "disagree": 0}, "on_each_pair's_order": {"agree": 6, "disagree": 0}, "mean_difference": -1.25, "mean_absolute_difference_as_percent_of_the_mean_size": 23.7, "mean_absolute_difference_in_changes_between_members_as_percent_of_their_mean_size": 3.5}, "ωB97M-V against r²SCAN+rVV10": {"on_each_member's_sign": {"agree": 4, "disagree": 0}, "on_each_pair's_order": {"agree": 6, "disagree": 0}, "mean_difference": 0.0625, "mean_absolute_difference_as_percent_of_the_mean_size": 1.2, "mean_absolute_difference_in_changes_between_members_as_percent_of_their_mean_size": 3.5}, "RPBE against r²SCAN+rVV10": {"on_each_member's_sign": {"agree": 4, "disagree": 0}, "on_each_pair's_order": {"agree": 6, "disagree": 0}, "mean_difference": -3.34, "mean_absolute_difference_as_percent_of_the_mean_size": 63.1, "mean_absolute_difference_in_changes_between_members_as_percent_of_their_mean_size": 6.5}}}]}